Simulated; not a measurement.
{"formula": "Ba5Ru2O10", "space_group": "C222_1", "property": "refractive index and optical absorption", "method": {"name": "r²SCAN by independent particles, moved to HSE06's gap, without excitons, local fields, phonons or spin–orbit coupling", "program": "dft", "known_error": "We have no test on magnets, and in our tests on 54 other crystals with direct gaps over 1.2 eV, it missed the refractive index measured below the gap by 3% on average."}, "notes": ["In a magnet one shift for all transitions is crude, and those within an ion's own shell, which colour many such crystals, are missing.", "The onsets share the error of HSE06's gap. In our one test on a magnet of a 4d or 5d metal HSE06's gap was about 2 eV wider than the measured one, and in 44 magnetic insulators of 3d metals it missed by 0.7 eV on average.", "The remaining notes are on the crystal's structure and ground state.", "r²SCAN can choose the wrong magnetic order, or give one to a crystal that really has none."], "caution": "Some of these results are doubtful; see the notes after them.", "structure": {"cell": {"a": 5.976, "b": 10.368, "c": 17.887}, "sites": [["Ba", "4b", 0, 0.1651, 0.25], ["Ba", "8c", 0.0038, 0.4985, 0.1346], ["Ba", "8c", 0.0288, 0.1625, 0.4851], ["Ru", "8c", 0.0028, 0.168, 0.8262], ["O", "4a", 0.6194, 0, 0], ["O", "4b", 0, 0.6843, 0.25], ["O", "8c", 0.0171, 0.0131, 0.8817], ["O", "8c", 0.2216, 0.095, 0.748], ["O", "8c", 0.2242, 0.2465, 0.6156], ["O", "8c", 0.2386, 0.2429, 0.8817]], "relaxed_in": "r²SCAN", "starting_structure": "a guess, made by putting other elements into another crystal's structure, and relaxing or resizing it with learned potentials"}, "values": {"refractive_index_at_long_wavelengths": 2.21, "electronic_permittivity": 4.88, "refractive_index_at_589_nm": 2.35, "refractive_index_at_589_nm_by_polarisation": {"along a": 2.31, "along b": 2.29, "along c": 2.45}, "birefringence_at_long_wavelengths": 0.107, "birefringence_at_589_nm": 0.166, "abbe_number": null, "onset_of_direct_absorption_at_1_per_μm_eV": 2.7, "onset_above_band_gap_eV": 0.12, "onset_of_direct_absorption_at_10_per_μm_eV": 2.86, "direct_absorption_at_589_nm_per_μm": 0, "efficiency_of_an_ideal_solar_cell_0.5_μm_thick_by_direct_absorption_percent": 8.6}, "ground_state": {"method": "r²SCAN", "program": "dft", "energy_above_hull_meV_per_atom": 0, "magnetic_order": "antiferromagnetic"}, "notes_on_the_results": {"notes": ["Every transition is moved up by 1.18 eV, which makes the least direct gap 2.62 eV, as in HSE06. The band gap in HSE06 is 2.58 eV, and without phonons nothing is absorbed between the two.", "The transition across r²SCAN's least direct gap is forbidden or nearly so: its Kane energy 2|p|²/m is under 0.01 eV. The first transition at that point whose mean Kane energy is 1 eV or more lies 1.57 eV higher.", "Some polarisation reaches 1 per μm at 2.69 eV, and at 2.77 eV all of them do, a spread of 0.08 eV. By axis, it is first reached at 2.71 eV along a, 2.77 eV along b and 2.69 eV along c.", "Up to 10 eV, the mean ε₂, smoothed, has 5 peaks, of which the lowest in energy and the most prominent are 3.1 at 3.0 eV, 3.9 at 4.4 eV, 3.7 at 5.6 eV and 6.5 at 8.5 eV.", "The mean index rises by 0.1924 from 656 to 486 nm, for an Abbe number of 7.0, which doesn't count, since the crystal absorbs at or near those wavelengths.", "Sunlight (AM1.5G) offers 5.2 mA/cm² above the band gap of 2.58 eV, of which a film 500 nm thick on a mirror, with no reflection at its front, absorbs 4.1. With only the radiative loss of a perfect absorber with that gap, a film's efficiency would be 8.6%.", "The order of its spins splits polarisations that the given structure makes alike, so the spread of the onsets is unsure, and the birefringence may owe something to that order.", "The remaining notes are on the crystal's structure and ground state.", "The crystal's relaxation began in space group Cmc2_1 with 34 atoms in the primitive cell, and didn't keep that symmetry.", "Without a U, the gap in r²SCAN of a compound with moments on an open d shell can be several times too narrow.", "The ground state leaves out spin–orbit coupling, which is strong on Ru, and can change or remove the moments, and with them the order and any gap."]}, "run_times": {"this_property": ["HSE06 single point with band energies (68 atoms, 6 k-points, bands at 3 k-points, spin-polarised): 4.8 min on 32 vCPUs (AMD EPYC).", "r²SCAN single point with independent-particle optics (68 atoms, 40 k-points, 364 empty bands, spin-polarised): 2.1 h on 32 vCPUs (AMD EPYC).", "r²SCAN single point with independent-particle optics (68 atoms, 40 k-points, 1 k-point for the optics, 229 empty bands, spin-polarised): 12 min on 16 vCPUs (AMD EPYC).", "Together these used 72 vCPU-hours."]}}